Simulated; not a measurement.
{"formula": "Li4CrU3S8", "space_group": "C2/m", "property": "magnetic ground state among collinear orders", "method": {"name": "r²SCAN", "program": "dft", "known_error": "On compounds of Ce, Yb and the actinides in our tests, it told rightly whether a magnet has a net moment or is an antiferromagnet in 29 of 41, and gave moments to 30 of 43 that have no magnetic order. Its competing phases and elements may have used any of our builds. Put on one zero, their energies agreed within 0.13 meV per atom in nine of ten, but about one magnetic run in fifty ended in another state."}, "notes": ["The moments are spins alone, and a site's is that within a sphere whose radius is about 0.4 of its atom's shortest bond.", "A label such as U2 counts that element's sites, in the structure's order.", "The values with spin–orbit coupling rest on a further run, with no atom moved and the spins started along c. All the others leave it out. A small change in an actinide's spin doesn't show that the coupling matters little.", "The polarisation is averaged over about 0.1 eV.", "A partly filled 5f shell has several states in r²SCAN, and a calculation can end in one that is up to 0.1 eV per atom above the lowest, with another gap and another ranking of the magnetic orders. An order of the 5f electrons can distort a crystal far more here than it really does: in our tests it strained a cubic one by 3.5%.", "The moments on uranium are the spins alone, without the orbital moment, which opposes the spin and is usually as large or larger. The real moments on uranium, and their order, may be quite different, or they may vanish.", "Without a U, r²SCAN can turn an insulating sulfide or selenide with moments into a metal, as r²SCAN did GaV₄S₈ in our tests, though most such metals had no gap in HSE06 either.", "r²SCAN can give a metal moments that are too large, or that the real one lacks, and can choose the wrong order."], "caution": "Some of these results are doubtful; see the notes after them.", "structure": {"cell": {"a": 13.277, "b": 7.714, "c": 7.605, "beta": 123.52}, "sites": [["Li", "2a", 0, 0, 0], ["Li", "2b", 0, 0.5, 0], ["Li", "4f", 0.25, 0.25, 0.5], ["Cr", "2c", 0, 0, 0.5], ["U", "2d", 0, 0.5, 0.5], ["U", "4e", 0.25, 0.25, 0], ["S", "4i", 0.2498, 0, 0.2581], ["S", "4i", 0.266, 0, 0.7626], ["S", "8j", 0, 0.2298, 0.2625]], "relaxed_in": "r²SCAN", "starting_structure": "a calculated one from the Alexandria database"}, "values": {"magnetic_order": "ferromagnetic", "kind_of_order_is_decided_in_this_method": false, "net_moment_μB_per_formula_unit": 12.0, "magnetisation_T": 0.43, "site_moments_μB": {"Cr": 3.52, "U2": 2.29, "U1": 2.35, "S1": -0.04, "S3": -0.05}, "spin_polarisation_at_fermi_level_percent": 100, "whole_band_gap_of_the_insulating_spin_eV": 2.91, "with_spin_orbit": {"sizes_of_spin_moments_μB": {"Cr": 3.53, "U": 2.17}, "net_spin_moment_μB_per_formula_unit": 11.66}, "without_it_on_the_same_k_points": {"sizes_of_spin_moments_μB": {"Cr": 3.52, "U": 2.31}, "net_spin_moment_μB_per_formula_unit": 12.0}, "list_of_orders_from_another_structure_or_filling": [{"order": "parallel spins", "energy_meV_per_magnetic_atom": 0}, {"order": "spins opposed in none of the Cr–U1 pairs at 3.86 Å, none of the Cr–U2 pairs at 3.91 Å and all at 6.57 Å", "energy_meV_per_magnetic_atom": 2.2}, {"order": "Cr opposed to U (spins opposed in all of the Cr–U1 pairs at 3.86 Å, all of the Cr–U2 pairs at 3.91 Å and all at 6.57 Å)", "energy_meV_per_magnetic_atom": 15.6}]}, "ground_state": {"method": "r²SCAN", "program": "dft", "energy_above_hull_meV_per_atom": 50}, "notes_on_the_results": {"notes": ["By their coarse meshes of k-points, the list's energies can be several meV off.", "The runs in the list of orders had another structure, spin state or filling of the orbitals than the ground state, so their energies don't measure the coupling of its spins.", "The crystal's relaxation began in space group R-3m with 16 atoms in the primitive cell, and didn't keep that symmetry.", "The magnetic order is undecided, since the lowest states are too close to rank with confidence. One of them has opposed spins and no net moment, and the values are for another.", "This is the lowest state found from 17 collinear starts. The list's distances and energies, per Cr or U atom, are from rougher runs with fewer k-points, on one structure close to the final one. With the two compared states relaxed and with the full k-points, the best other state lies 2.0 meV per Cr or U atom higher. The list leaves out further states, from +63 up.", "The starting structure's symmetry leaves electrons in a partly filled degenerate level, so strains that split it were tried too, and led to this state.", "Parallel spins gain 41 meV per Cr or U atom on leaving the crystal's symmetry, under which the electrons share a degenerate level's orbitals equally. That comes from filling some of those orbitals rather than others, together with the distortion, and mostly from the filling if the atoms hardly move.", "It is a half-metal, with its gap in the minority spin. r²SCAN puts the filled 5f levels of uranium too high and the empty ones too low, which can close a gap, and then makes its magnetic order and spin polarisation unreliable."]}}